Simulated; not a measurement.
{"material": "amorphous Sc₀.₆Si₀.₄O₁.₇ on 4H-SiC", "family": "amorphous insulators on GaN and silicon carbide", "design": {"channel": "4H-SiC", "host": "Sc", "guest": "Si", "share": 0.4, "nitrogen": 0}, "what": "one cell of amorphous Sc₀.₆Si₀.₄O₁.₇", "formula": "Sc24O68Si16", "method": "Quenched from the melt with the learned potential PET-MAD, which also gave the vibrations, and relaxed with its cell in r²SCAN (our DFT code). The gap with vibrations is from one snapshot, so its difference from the gap at rest is noisy. A gap is at Γ. It passes over one filled level for every 20 anions, and up to as many empty ones that are spread over fewer than ten atoms. The optical permittivity is from r²SCAN in VASP.", "check_against_measurements": {"summary": "Barriers for holes were compared with 18 photoemission values from three groups, mostly of simple oxides on GaN. A change of insulator within one group's values was 0.63 eV off, against 1.03 eV for predicting no change, but among the metal oxides alone it was hardly better than predicting no change. Barriers for electrons failed the same check (1.6 eV off, no better than no change), and oxynitrides, the interface's own dipole and the other properties are unchecked.", "properties": {"barrier for holes": {"bar": "missed, with an error in a change of 0.63 eV, where 0.5 was allowed and predicting no change gives 1.03", "least_change_taken_as_resolved": "0.65 eV"}}, "failed": {"barrier for electrons": "an error in a change of 1.63 eV, against a bar of 0.50 and 1.60 for predicting no change"}}, "known_limit": "Against 12 measured cases on GaN and SiC, ten of this method's conduction edges were within about 0.8 eV, as often high as low. MgO's was about 3 eV too low, and that of an oxide of Al and Ti 1.5 eV too high. So a change in the barrier for electrons between insulators was no better than predicting none.", "caveats": ["By our own rule, a cell is partly crystallised if its cations' strongest Bragg peak is over half a perfect crystal's. Glassy ones have 0.15 to 0.4 of it, and some lie between.", "The hybrid's gaps of these glasses can miss those of real films by about 2 eV either way. Silica's is 9.9 eV against a measured 8.9 (Afanas'ev and Stesmans, 2000), and MgO's barriers on GaN are 2.3 eV for holes and 0.1 for electrons, against a measured 1.2 and 2.8 (Supardan and colleagues, 2019)."], "quench_ps": 14.1, "partly_crystallised": false, "density_g_cm3": 2.915, "optical_permittivity_zz": 3.109, "gap_ev": {"r2scan": 4.615, "hse06": 5.967, "dielectric_dependent_pbe0": 7.513, "dielectric_dependent_pbe0_with_vibrations": 7.017}, "cations": {"Sc": {"anions_around": 5.583, "median_bond_angstrom": 2.099}, "Si": {"anions_around": 4.0, "median_bond_angstrom": 1.631}}, "largest_force_left_ev_angstrom": 0.046, "structure_from_learned_potential": {"lattice_angstrom": [[11.459, 0.0, 0.0], [0.0, 11.459, 0.0], [0.0, 0.0, 11.459]], "sites_fractional": [["Si", 0.8689, 0.8475, 0.4548], ["Sc", 0.786, 0.1369, 0.4523], ["Si", 0.9566, 0.2527, 0.2583], ["O", 0.1806, 0.9239, 0.229], ["Sc", 0.5298, 0.2829, 0.3475], ["O", 0.3428, 0.8178, 0.3416], ["Sc", 0.5161, 0.6091, 0.6908], ["Si", 0.252, 0.8933, 0.9078], ["O", 0.2906, 0.1803, 0.1435], ["O", 0.1942, 0.716, 0.5426], ["O", 0.1489, 0.5512, 0.9716], ["Si", 0.362, 0.2521, 0.7735], ["O", 0.7373, 0.1727, 0.0108], ["O", 0.6115, 0.1399, 0.4577], ["O", 0.8305, 0.5189, 0.485], ["O", 0.9566, 0.294, 0.7076], ["Si", 0.8613, 0.1883, 0.7157], ["O", 0.802, 0.7956, 0.82], ["Sc", 0.2458, 0.2888, 0.2854], ["Si", 0.2986, 0.6243, 0.5272], ["Sc", 0.7367, 0.4555, 0.6419], ["Sc", 0.0322, 0.4554, 0.0787], ["O", 0.1536, 0.6923, 0.2708], ["O", 0.3428, 0.6125, 0.2025], ["Si", 0.7405, 0.5309, 0.0848], ["O", 0.63, 0.2476, 0.2136], ["O", 0.2095, 0.9425, 0.5376], ["Sc", 0.114, 0.101, 0.8264], ["Sc", 0.1402, 0.3106, 0.5997], ["O", 0.9942, 0.7215, 0.933], ["O", 0.5071, 0.5298, 0.0551], ["O", 0.4885, 0.1937, 0.7892], ["O", 0.1305, 0.1432, 0.6619], ["O", 0.5175, 0.0331, 0.9921], ["O", 0.5819, 0.4477, 0.3755], ["Si", 0.9094, 0.404, 0.4653], ["O", 0.0875, 0.1982, 0.2496], ["Sc", 0.1575, 0.8427, 0.3947], ["O", 0.3179, 0.2719, 0.6437], ["Sc", 0.9123, 0.2071, 0.9832], ["Si", 0.6685, 0.8417, 0.8342], ["O", 0.4029, 0.3671, 0.2615], ["O", 0.9875, 0.3625, 0.9214], ["O", 0.2108, 0.78, 0.9929], ["O", 0.1784, 0.683, 0.7905], ["Si", 0.4942, 0.0594, 0.4726], ["Sc", 0.3802, 0.1455, 0.0041], ["O", 0.6089, 0.4702, 0.7634], ["O", 0.4461, 0.8164, 0.0767], ["O", 0.7883, 0.7473, 0.3898], ["O", 0.6836, 0.9742, 0.7838], ["Sc", 0.5202, 0.4304, 0.9107], ["O", 0.5331, 0.2652, 0.9997], ["O", 0.2734, 0.9932, 0.0045], ["O", 0.3639, 0.3756, 0.8469], ["O", 0.2788, 0.5467, 0.4105], ["O", 0.851, 0.0908, 0.614], ["O", 0.6983, 0.6169, 0.976], ["O", 0.5571, 0.7174, 0.3461], ["O", 0.4199, 0.7136, 0.5302], ["O", 0.9377, 0.3042, 0.1263], ["Sc", 0.8594, 0.9411, 0.7236], ["O", 0.1616, 0.4557, 0.2232], ["O", 0.0514, 0.112, 0.0029], ["Sc", 0.6266, 0.1337, 0.8613], ["Sc", 0.6704, 0.8655, 0.3245], ["Sc", 0.2719, 0.1103, 0.5414], ["O", 0.4269, 0.5904, 0.8543], ["O", 0.5778, 0.7473, 0.7857], ["O", 0.5279, 0.9178, 0.4336], ["O", 0.204, 0.2489, 0.4484], ["O", 0.8784, 0.8398, 0.5952], ["O", 0.3446, 0.8594, 0.8093], ["Sc", 0.2249, 0.8374, 0.6755], ["Si", 0.5499, 0.9159, 0.0633], ["Sc", 0.6932, 0.5868, 0.4006], ["Si", 0.2271, 0.572, 0.2764], ["O", 0.9204, 0.1014, 0.8177], ["O", 0.3376, 0.5483, 0.6395], ["O", 0.6904, 0.5655, 0.2102], ["O", 0.636, 0.8433, 0.9732], ["O", 0.1225, 0.4314, 0.7486], ["O", 0.8155, 0.3081, 0.5235], ["O", 0.4049, 0.1337, 0.3892], ["O", 0.782, 0.9596, 0.4214], ["O", 0.0311, 0.4196, 0.5282], ["Sc", 0.2824, 0.7922, 0.1732], ["Sc", 0.5193, 0.6828, 0.9679], ["Sc", 0.1552, 0.0692, 0.1403], ["Si", 0.4568, 0.7907, 0.4142], ["O", 0.8849, 0.5064, 0.7678], ["O", 0.7054, 0.397, 0.0433], ["O", 0.8668, 0.158, 0.3041], ["O", 0.937, 0.3741, 0.3298], ["O", 0.6196, 0.9361, 0.1809], ["O", 0.2752, 0.1738, 0.8581], ["Sc", 0.8543, 0.6399, 0.8904], ["Sc", 0.4926, 0.5172, 0.2297], ["O", 0.4283, 0.0449, 0.5934], ["O", 0.741, 0.2388, 0.7664], ["Sc", 0.2661, 0.5233, 0.8039], ["Si", 0.6535, 0.2671, 0.0794], ["Si", 0.9888, 0.4092, 0.7868], ["Si", 0.1264, 0.6833, 0.9227], ["O", 0.993, 0.8634, 0.3979], ["O", 0.139, 0.9272, 0.8198], ["O", 0.6407, 0.5834, 0.5743], ["O", 0.8829, 0.5448, 0.0625]]}, "structure_after_r2scan": {"lattice_angstrom": [[11.612, -0.107, 0.091], [-0.107, 11.352, 0.142], [0.091, 0.142, 11.31]], "sites_fractional": [["Si", 0.8665, 0.8459, 0.4533], ["Sc", 0.7793, 0.1349, 0.4521], ["Si", 0.9571, 0.2505, 0.2582], ["O", 0.1825, 0.9274, 0.2342], ["Sc", 0.5243, 0.2797, 0.3515], ["O", 0.343, 0.8194, 0.3447], ["Sc", 0.5171, 0.6048, 0.6899], ["Si", 0.2582, 0.8969, 0.9105], ["O", 0.2881, 0.1872, 0.1362], ["O", 0.1996, 0.7173, 0.5464], ["O", 0.1466, 0.5527, 0.9709], ["Si", 0.3622, 0.2506, 0.7705], ["O", 0.736, 0.1733, 0.0097], ["O", 0.606, 0.1362, 0.4723], ["O", 0.83, 0.5149, 0.4842], ["O", 0.9585, 0.2973, 0.7065], ["Si", 0.8612, 0.1922, 0.7083], ["O", 0.7996, 0.7985, 0.8228], ["Sc", 0.2437, 0.2962, 0.2753], ["Si", 0.2978, 0.622, 0.5308], ["Sc", 0.737, 0.4496, 0.6483], ["Sc", 0.0266, 0.4576, 0.0788], ["O", 0.1534, 0.6939, 0.2735], ["O", 0.3418, 0.6164, 0.2034], ["Si", 0.7394, 0.5322, 0.085], ["O", 0.6301, 0.2396, 0.2207], ["O", 0.1994, 0.9457, 0.5383], ["Sc", 0.112, 0.1029, 0.8218], ["Sc", 0.1493, 0.3213, 0.5922], ["O", 0.998, 0.7231, 0.9193], ["O", 0.5079, 0.5293, 0.0594], ["O", 0.487, 0.1954, 0.7929], ["O", 0.1301, 0.1531, 0.6558], ["O", 0.5179, 0.0336, 0.989], ["O", 0.579, 0.4445, 0.3797], ["Si", 0.9113, 0.4031, 0.4643], ["O", 0.0864, 0.1992, 0.2485], ["Sc", 0.1533, 0.8419, 0.3981], ["O", 0.3246, 0.2717, 0.6378], ["Sc", 0.9119, 0.2047, 0.9815], ["Si", 0.6674, 0.8423, 0.8322], ["O", 0.4041, 0.3679, 0.2621], ["O", 0.9865, 0.3659, 0.9208], ["O", 0.2082, 0.7816, 0.9951], ["O", 0.1909, 0.6879, 0.7893], ["Si", 0.4906, 0.0514, 0.4811], ["Sc", 0.3819, 0.1465, 0.9994], ["O", 0.6065, 0.4652, 0.7676], ["O", 0.4459, 0.8153, 0.0795], ["O", 0.7852, 0.7459, 0.389], ["O", 0.6843, 0.977, 0.7807], ["Sc", 0.5144, 0.4282, 0.9154], ["O", 0.5353, 0.2639, 0.005], ["O", 0.2776, 0.9915, 0.0128], ["O", 0.3593, 0.3702, 0.8505], ["O", 0.2764, 0.5453, 0.4135], ["O", 0.8526, 0.09, 0.6107], ["O", 0.6982, 0.6162, 0.9727], ["O", 0.5535, 0.7144, 0.3444], ["O", 0.42, 0.711, 0.5338], ["O", 0.937, 0.3023, 0.1241], ["Sc", 0.8611, 0.9417, 0.7215], ["O", 0.1611, 0.4585, 0.2224], ["O", 0.0514, 0.1121, 0.9999], ["Sc", 0.6271, 0.1353, 0.8594], ["Sc", 0.67, 0.8639, 0.324], ["Sc", 0.2691, 0.1119, 0.5372], ["O", 0.427, 0.5872, 0.8557], ["O", 0.5799, 0.7461, 0.782], ["O", 0.5295, 0.9141, 0.4367], ["O", 0.2101, 0.2544, 0.4422], ["O", 0.8748, 0.8359, 0.5954], ["O", 0.3555, 0.8632, 0.8176], ["Sc", 0.2449, 0.8432, 0.6744], ["Si", 0.5488, 0.9158, 0.063], ["Sc", 0.6943, 0.5829, 0.4013], ["Si", 0.226, 0.5743, 0.2777], ["O", 0.9164, 0.1033, 0.8154], ["O", 0.336, 0.5405, 0.6419], ["O", 0.6903, 0.5689, 0.2111], ["O", 0.6331, 0.8424, 0.973], ["O", 0.1228, 0.4374, 0.7448], ["O", 0.8207, 0.3024, 0.5269], ["O", 0.4061, 0.1272, 0.3946], ["O", 0.7793, 0.9574, 0.4221], ["O", 0.0336, 0.4224, 0.5211], ["Sc", 0.2826, 0.7985, 0.1743], ["Sc", 0.5176, 0.6828, 0.9682], ["Sc", 0.1546, 0.0715, 0.1389], ["Si", 0.4561, 0.7887, 0.4132], ["O", 0.8854, 0.5079, 0.7651], ["O", 0.7073, 0.396, 0.0505], ["O", 0.8669, 0.1535, 0.3044], ["O", 0.9363, 0.3734, 0.3267], ["O", 0.6174, 0.9386, 0.1806], ["O", 0.2743, 0.1656, 0.8524], ["Sc", 0.8552, 0.6414, 0.8873], ["Sc", 0.4912, 0.5223, 0.2358], ["O", 0.4153, 0.0269, 0.5985], ["O", 0.7416, 0.2436, 0.7575], ["Sc", 0.2659, 0.5223, 0.8101], ["Si", 0.654, 0.2641, 0.084], ["Si", 0.9899, 0.4131, 0.7834], ["Si", 0.1287, 0.6868, 0.9189], ["O", 0.9893, 0.8616, 0.3932], ["O", 0.1525, 0.9322, 0.8174], ["O", 0.6432, 0.5786, 0.5761], ["O", 0.881, 0.5481, 0.0615]]}, "run_times": ["r²SCAN and HSE06 on the channel's crystal in our DFT code (8 atoms): 8 s on 16 vCPUs (Intel Xeon).", "melt, quench and vibrations of the glass with PET-MAD, 6 runs (108 atoms): 976 to 2,361 s each on 4 vCPUs (AMD EPYC, Intel Xeon).", "r²SCAN relaxation of the glass in our DFT code, 6 runs (108 atoms): 105 to 557 s each on 16 vCPUs (AMD EPYC, Intel Xeon).", "levels of the glass in our DFT code, once with HSE06 and twice with dielectric-dependent PBE0, 6 runs (108 atoms): 223 to 431 s each on 16 vCPUs (AMD EPYC).", "melt and quench of the insulator on the channel with PET-MAD, 10 runs (288 atoms): 1,111 to 1,510 s each on 16 vCPUs (AMD EPYC).", "r²SCAN relaxation of the stack in our DFT code, 10 runs (384 atoms): 168 to 946 s each on 16 vCPUs (AMD EPYC, Intel Xeon)."]}